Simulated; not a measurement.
{"material": "Na₀.₅Ag₀.₅Ta₀.₅Nb₀.₅O₃/PbHf₀.₂₅Ti₀.₇₅O₃ on PbHf₀.₂₅Ti₀.₇₅O₃(001)", "family": "junctions of perovskite oxides", "design": {"substrate": "PbHf0.25Ti0.75O3", "face": "001", "first": "Na0.5Ag0.5Ta0.5Nb0.5O3", "second": "PbHf0.25Ti0.75O3"}, "junction": "Na₀.₅Ag₀.₅Ta₀.₅Nb₀.₅O₃/PbHf₀.₂₅Ti₀.₇₅O₃ on PbHf₀.₂₅Ti₀.₇₅O₃(001)", "structure": "perovskite", "substrate": "PbHf₀.₂₅Ti₀.₇₅O₃", "face": "(001)", "method": {"program": "dft", "version": "0.2.0 for most permittivities and relaxations of superlattices", "settings": "PAW at 520 eV. Each layer is relaxed in r²SCAN as a strained bulk crystal. Its band edges are those of a dielectric-dependent hybrid, which is PBE0 with its share of exact exchange set once to the inverse of the layer's electronic permittivity in r²SCAN. r²SCAN adds the shifts from a finer k-mesh and from spin–orbit coupling. The potentials at the atoms of an r²SCAN superlattice line up the two layers, whose middles are held while the interfaces relax, and the barriers are the mean of its two interfaces'."}, "check_against_measurements": {"summary": "The barrier for holes was compared with five measured junctions (Schafranek et al., 2011; Treske et al., 2015; Baniecki et al., 2017; Kim et al., 2019; Hoffmann et al., 2026), which are too few for a verdict. Two of the five are photoemission values that their authors think 0.3 and 0.4 eV too small, and two more junctions were left out since laboratories disagree. Its mean error was 0.58 eV in a value, more than the measured values' mean size of 0.34 eV, and 0.43 eV in a change between two junctions, which beats predicting no change (0.73 eV) only through one of the five. Two barriers calculated as 1.1 eV were measured as 0.16 and 0.30 eV, and one calculated as −0.54 eV as 0.15 eV. HSE06, which hadn't been chosen beforehand, did better on the same five, with 0.37 eV in a value and 0.16 eV in a change. The barrier for electrons did worse than predicting no change, with a mean error of 1.2 eV on six junctions, whose values were derived from valence offsets and gaps, or from tunnelling fits that their authors call underestimates (Kim et al., 2017 and 2019; Cho et al., 2021). Alloys and the gaps are unchecked.", "properties": {"barrier for holes": {"bar": "missed, with too few cases, an error in a change of 0.43 eV, against a bar of 0.35 and 0.73 for predicting no change, and an error in a value of 0.58 eV, against a bar of 0.17", "least_change_taken_as_resolved": "0.75 eV"}}, "failed": {"barrier for electrons": "an error in a change of 0.83 eV, against a bar of 0.13 and 0.27 for predicting no change"}}, "warnings": "An alloy is one small ordered cell, the interfaces are undoped, and the atoms don't vibrate. Whether a layer could be grown, or would relax its strain, separate or take another structure, is untested. Each bulk layer keeps a centre of inversion, so a ferroelectric is calculated unpolarised. The superlattice's free planes can polarise. In five junctions with a titanate, barring their moves in the plane changed the r²SCAN line-up by up to 0.05 eV. Relaxed in the DFT code's r²SCAN, eleven alloys' lattice constants lay from 0.1% below to 0.8% above the interpolated ones, so an alloy's strains can be out by that much. Two B cations in equal amounts are in rock-salt order, whose gap may be far from a random alloy's. The layers share an AO plane at one interface and a BO₂ plane at the other, and the barriers are the mean of the two. Those planes leave no charge even where the cations' valences differ, so any electron gas is left out.", "definitions": "The barrier for electrons is the second layer's conduction edge less the first's, and that for holes is the first's valence edge less the second's. Of the four methods, the last is the result, and the only one that the check against measurements speaks of. The substrate only sets the lattice in the plane. Strain is positive under tension, against a lattice that in an alloy is interpolated linearly between calculated ones.", "barriers_from_the_first_layer_into_the_second_eV": {"r²SCAN": {"electrons": -0.028, "holes": -0.178}, "HSE06": {"electrons": 0.143, "holes": -0.535}, "dielectric-dependent hybrid": {"electrons": -0.016, "holes": -0.559}, "that hybrid with spin–orbit coupling": {"electrons": -0.036, "holes": -0.523}}, "calculated_alignment": "between straddling and staggered, as one barrier is under 0.1 eV", "layers": [{"material": "Na₀.₅Ag₀.₅Ta₀.₅Nb₀.₅O₃", "is_an_ordered_model_of_an_alloy": true, "strains_along_the_cell_vectors_in_the_plane_percent": [1.88, 1.88], "principal_strains_in_the_plane_percent": [1.88, 1.88], "strain_along_the_growth_percent": -0.51, "mean_bonds_A": {"Ta–O": 1.997, "Nb–O": 2.0}, "mean_B_O_B_angles_degrees": {"in the plane": 163.8, "across the plane": 159.0}, "electronic_permittivity_r2scan": 5.8, "share_of_exact_exchange": 0.172, "orbitals_of_the_edges_r2scan": {"valence": {"O 2p": 0.598, "Ag 4d": 0.392}, "conduction": {"Ta 5d": 0.405, "Nb 4d": 0.584}}, "gap_eV": {"r²SCAN": 2.028, "HSE06": 3.041, "dielectric-dependent hybrid": 3.107, "that hybrid with spin–orbit coupling": 3.068}, "structure_before_relaxing_A": {"symbols": ["O", "O", "O", "O", "O", "O", "O", "O", "O", "O", "O", "O", "Ta", "Nb", "Nb", "Ta", "Na", "Ag", "Na", "Ag"], "cell": [[5.627, 0.0, 0.0], [0.0, 5.627, 0.0], [0.0, 0.0, 7.723069]], "positions": [[1.266075, 1.547425, -0.193094], [4.079575, 1.266075, 0.193094], [1.547425, 4.360925, -0.193094], [4.360925, 4.079575, 0.193094], [0.281325, 0.0, 1.930767], [2.532175, 2.8135, 1.930767], [1.266075, 1.547425, 4.054629], [4.079575, 1.266075, 3.66844], [1.547425, 4.360925, 4.054629], [4.360925, 4.079575, 3.66844], [-0.281325, 0.0, 5.792302], [3.094825, 2.8135, 5.792302], [0.0, 0.0, 0.0], [2.8135, 2.8135, 0.0], [0.0, 0.0, 3.861534], [2.8135, 2.8135, 3.861534], [2.8135, 0.0, 1.930767], [0.0, 2.8135, 1.930767], [2.8135, 0.0, 5.792302], [0.0, 2.8135, 5.792302]]}, "structure_after_relaxing_A": {"symbols": ["O", "O", "O", "O", "O", "O", "O", "O", "O", "O", "O", "O", "Ta", "Nb", "Nb", "Ta", "Na", "Ag", "Na", "Ag"], "cell": [[5.627, 0.0, 0.0], [-0.0, 5.627, 0.0], [0.00208, 0.004368, 7.770127]], "positions": [[1.322007, 1.492688, 7.463045], [4.096798, 1.282424, 0.161078], [1.532281, 4.348944, 7.60905], [4.307073, 4.13868, 0.307082], [0.333049, 0.136183, 1.943283], [2.46227, 2.73775, 1.941985], [1.327755, 1.493649, 4.192505], [4.095394, 1.288748, 3.723077], [1.533685, 4.34262, 4.047051], [4.301325, 4.137719, 3.577623], [5.296031, -0.131815, 5.826844], [3.16681, 2.893618, 5.828142], [0.0, -0.0, -0.0], [2.8135, 2.8135, -0.0], [0.00104, 0.002184, 3.885064], [2.81454, 2.815684, 3.885064], [2.83293, -0.035401, 1.942342], [-0.011397, 2.784692, 1.943747], [2.79615, 0.03977, 5.827786], [0.013477, 2.846676, 5.82638]]}}, {"material": "PbHf₀.₂₅Ti₀.₇₅O₃", "is_an_ordered_model_of_an_alloy": true, "strains_along_the_cell_vectors_in_the_plane_percent": [0.0, 0.0], "principal_strains_in_the_plane_percent": [0.0, 0.0], "strain_along_the_growth_percent": 0.31, "mean_bonds_A": {"Hf–O": 2.07, "Ti–O": 1.979}, "mean_B_O_B_angles_degrees": {"in the plane": 168.1, "across the plane": 171.5}, "electronic_permittivity_r2scan": 7.09, "share_of_exact_exchange": 0.141, "orbitals_of_the_edges_r2scan": {"valence": {"O 2p": 0.747, "Pb 6s": 0.249}, "conduction": {"Ti 3d": 0.998}}, "gap_eV": {"r²SCAN": 1.822, "HSE06": 2.649, "dielectric-dependent hybrid": 2.532, "that hybrid with spin–orbit coupling": 2.509}, "structure_before_relaxing_A": {"symbols": ["O", "O", "O", "O", "O", "O", "O", "O", "O", "O", "O", "O", "Hf", "Ti", "Ti", "Ti", "Pb", "Pb", "Pb", "Pb"], "cell": [[5.627, 0.0, 0.0], [0.0, 5.627, 0.0], [0.0, 0.0, 7.957]], "positions": [[1.266075, 1.547425, -0.198944], [4.079575, 1.266075, 0.198944], [1.547425, 4.360925, -0.198944], [4.360925, 4.079575, 0.198944], [0.281322, 0.0, 1.98925], [2.532178, 2.8135, 1.98925], [1.266075, 1.547425, 4.177444], [4.079575, 1.266075, 3.779556], [1.547425, 4.360925, 4.177444], [4.360925, 4.079575, 3.779556], [-0.281322, 0.0, 5.96775], [3.094822, 2.8135, 5.96775], [0.0, 0.0, 0.0], [2.8135, 2.8135, 0.0], [0.0, 0.0, 3.9785], [2.8135, 2.8135, 3.9785], [2.8135, 0.0, 1.98925], [0.0, 2.8135, 1.98925], [2.8135, 0.0, 5.96775], [0.0, 2.8135, 5.96775]]}, "structure_after_relaxing_A": {"symbols": ["O", "O", "O", "O", "O", "O", "O", "O", "O", "O", "O", "O", "Hf", "Ti", "Ti", "Ti", "Pb", "Pb", "Pb", "Pb"], "cell": [[5.627, 0.0, 0.0], [0.0, 5.627, 0.0], [0.002842, -0.023835, 7.98154]], "positions": [[1.248949, 1.627693, 7.887752], [3.975105, 1.245783, 0.103112], [1.654737, 4.357382, 7.878428], [4.380893, 3.975472, 0.093788], [0.150415, -0.020597, 2.061173], [2.669803, 2.826405, 2.014811], [1.447405, 1.357606, 4.079547], [4.25915, 1.434729, 3.885592], [1.370692, 4.168436, 4.095947], [4.182437, 4.245559, 3.901992], [5.479427, -0.003238, 5.920367], [2.960039, 2.77676, 5.966728], [-0.0, -0.0, -0.0], [2.8135, 2.8135, -0.0], [0.001421, -0.011918, 3.99077], [2.814921, 2.801582, 3.99077], [2.809032, -0.021255, 2.055661], [0.018607, 2.807134, 2.055517], [2.82081, -0.00258, 5.925878], [-0.015765, 2.796031, 5.926023]]}}], "superlattice": {"thicknesses_A": {"Na₀.₅Ag₀.₅Ta₀.₅Nb₀.₅O₃": 21.4, "PbHf₀.₂₅Ti₀.₇₅O₃": 25.9}, "atoms_held": [1, 3, 6, 8, 11, 14, 17, 20, 23, 26, 29, 31, 34, 36, 39, 42, 45, 48, 51, 53, 56, 59, 63, 66, 70, 73, 76, 79, 82, 85, 89, 92, 95, 98, 102, 105, 108, 111, 115, 118], "structure_before_relaxing_A": {"symbols": ["O", "O", "O", "O", "O", "O", "O", "O", "O", "O", "O", "O", "O", "O", "O", "O", "O", "O", "O", "O", "O", "O", "O", "O", "O", "O", "O", "O", "O", "O", "O", "O", "O", "Ta", "Ta", "Ta", "Nb", "Nb", "Nb", "Nb", "Nb", "Ta", "Ta", "Ta", "Na", "Na", "Na", "Ag", "Ag", "Ag", "Na", "Na", "Ag", "Ag", "Ag", "O", "O", "O", "O", "O", "O", "O", "O", "O", "O", "O", "O", "O", "O", "O", "O", "O", "O", "O", "O", "O", "O", "O", "O", "O", "O", "O", "O", "O", "O", "O", "O", "O", "O", "O", "O", "O", "O", "O", "Hf", "Hf", "Hf", "Ti", "Ti", "Ti", "Ti", "Ti", "Ti", "Ti", "Ti", "Ti", "Ti", "Pb", "Pb", "Pb", "Pb", "Pb", "Pb", "Pb", "Pb", "Pb", "Pb", "Pb", "Pb", "Pb"], "cell": [[5.627, 0.0, 0.0], [-0.0, 5.627, 0.0], [0.014956, -0.065452, 47.307854]], "positions": [[1.334884, 1.422868, 47.000772], [1.322007, 1.492688, 7.463045], [1.324087, 1.497056, 15.233172], [4.098878, 1.286792, 7.931205], [4.100958, 1.29116, 15.701332], [1.545158, 4.279124, 47.146777], [1.532281, 4.348944, 7.60905], [1.534361, 4.353312, 15.379177], [4.309153, 4.143048, 8.077209], [4.311233, 4.147416, 15.847336], [0.333049, 0.136183, 1.943283], [0.335129, 0.140551, 9.71341], [0.337209, 0.144919, 17.483537], [2.46227, 2.73775, 1.941985], [2.46435, 2.742118, 9.712112], [2.46643, 2.746486, 17.482239], [1.327755, 1.493649, 4.192505], [1.329835, 1.498017, 11.962632], [1.331915, 1.502385, 19.732759], [4.095394, 1.288748, 3.723077], [4.097474, 1.293116, 11.493204], [4.099554, 1.297484, 19.263331], [1.533685, 4.34262, 4.047051], [1.535765, 4.346988, 11.817178], [1.537845, 4.351356, 19.587305], [4.301325, 4.137719, 3.577623], [4.303405, 4.142087, 11.34775], [4.305485, 4.146455, 19.117877], [5.296031, 5.495185, 5.826844], [5.298111, 5.499553, 13.596971], [3.16681, 2.893618, 5.828142], [3.16889, 2.897986, 13.598269], [3.17097, 2.902354, 21.368396], [0.0, -0.0, -0.0], [5.62908, 0.004368, 7.770127], [5.63116, 0.008736, 15.540254], [2.81558, 2.817868, 7.770127], [2.81766, 2.822236, 15.540254], [5.62804, 0.002184, 3.885064], [5.63012, 0.006552, 11.655191], [5.6322, 0.01092, 19.425318], [2.81454, 2.815684, 3.885064], [2.81662, 2.820052, 11.655191], [2.8187, 2.82442, 19.425318], [2.83293, 5.591599, 1.942342], [2.83501, 5.595967, 9.712469], [2.83709, 5.600335, 17.482596], [5.615603, 2.784692, 1.943747], [5.617683, 2.78906, 9.713874], [5.619763, 2.793428, 17.484001], [2.79615, 0.03977, 5.827786], [2.79823, 0.044138, 13.597913], [0.013477, 2.846676, 5.82638], [0.015557, 2.851044, 13.596507], [0.017637, 2.855412, 21.366634], [1.252537, 1.657581, 23.269446], [1.255379, 1.633746, 31.250986], [1.258221, 1.609911, 39.232526], [3.981536, 1.251836, 23.466346], [3.984378, 1.228001, 31.447886], [3.98722, 1.204166, 39.429426], [3.975105, 1.245783, 0.103112], [1.658325, 4.38727, 23.260122], [1.661167, 4.363435, 31.241662], [1.664009, 4.3396, 39.223202], [4.387324, 3.981525, 23.457022], [4.390166, 3.95769, 31.438562], [4.393008, 3.933855, 39.420102], [4.380893, 3.975472, 0.093788], [0.156845, -0.014544, 25.424407], [0.159687, -0.038379, 33.405947], [0.162529, 5.564786, 41.387487], [2.676233, 2.832458, 25.378045], [2.679075, 2.808623, 33.359585], [2.681917, 2.784788, 41.341125], [1.453835, 1.363659, 27.442781], [1.456677, 1.339824, 35.424321], [1.459519, 1.315989, 43.405861], [4.26558, 1.440782, 27.248826], [4.268422, 1.416947, 35.230366], [4.271264, 1.393112, 43.211906], [1.377122, 4.174489, 27.459181], [1.379964, 4.150654, 35.440721], [1.382806, 4.126819, 43.422261], [4.188868, 4.251612, 27.265226], [4.19171, 4.227777, 35.246766], [4.194552, 4.203942, 43.228306], [5.483016, 0.02665, 21.302061], [5.485858, 0.002815, 29.283601], [5.4887, -0.02102, 37.265141], [5.491542, -0.044855, 45.246681], [2.96647, 2.782813, 29.329962], [2.969312, 2.758978, 37.311502], [2.972154, 2.735143, 45.293042], [5.63343, 0.006053, 23.363234], [5.636272, -0.017782, 31.344774], [5.639114, -0.041617, 39.326314], [2.81993, 2.819553, 23.363234], [2.822772, 2.795718, 31.344774], [2.825614, 2.771883, 39.326314], [2.8135, 2.8135, 0.0], [5.634852, -0.005865, 27.354004], [5.637694, -0.0297, 35.335544], [5.640535, -0.053535, 43.317084], [2.821352, 2.807635, 27.354004], [2.824194, 2.7838, 35.335544], [2.827035, 2.759965, 43.317084], [2.815462, -0.015202, 25.418895], [2.818305, -0.039037, 33.400435], [2.821146, 5.564128, 41.381975], [0.025037, 2.813187, 25.418751], [0.027879, 2.789352, 33.400291], [0.030721, 2.765517, 41.381831], [2.824398, 0.027308, 21.307572], [2.827241, 0.003473, 29.289112], [2.830082, -0.020362, 37.270652], [2.832924, -0.044197, 45.252192], [5.617665, 2.802084, 29.289257], [5.620508, 2.778249, 37.270797], [5.62335, 2.754414, 45.252337]]}, "structure_after_relaxing_A": {"symbols": ["O", "O", "O", "O", "O", "O", "O", "O", "O", "O", "O", "O", "O", "O", "O", "O", "O", "O", "O", "O", "O", "O", "O", "O", "O", "O", "O", "O", "O", "O", "O", "O", "O", "Ta", "Ta", "Ta", "Nb", "Nb", "Nb", "Nb", "Nb", "Ta", "Ta", "Ta", "Na", "Na", "Na", "Ag", "Ag", "Ag", "Na", "Na", "Ag", "Ag", "Ag", "O", "O", "O", "O", "O", "O", "O", "O", "O", "O", "O", "O", "O", "O", "O", "O", "O", "O", "O", "O", "O", "O", "O", "O", "O", "O", "O", "O", "O", "O", "O", "O", "O", "O", "O", "O", "O", "O", "O", "Hf", "Hf", "Hf", "Ti", "Ti", "Ti", "Ti", "Ti", "Ti", "Ti", "Ti", "Ti", "Ti", "Pb", "Pb", "Pb", "Pb", "Pb", "Pb", "Pb", "Pb", "Pb", "Pb", "Pb", "Pb", "Pb"], "cell": [[5.627, 0.0, 0.0], [0.0, 5.627, 0.0], [0.014956, -0.065452, 47.307854]], "positions": [[1.367325, 1.363176, 47.096807], [1.322007, 1.492688, 7.463045], [1.282014, 1.545221, 15.200387], [4.098878, 1.286792, 7.931205], [4.028342, 1.215879, 15.670202], [1.48304, 4.195398, 47.154951], [1.532281, 4.348944, 7.60905], [1.598469, 4.415315, 15.385982], [4.309153, 4.143048, 8.077209], [4.396765, 4.078921, 15.855272], [0.281346, 0.054364, 1.955365], [0.335129, 0.140551, 9.71341], [0.320415, 0.245623, 17.443269], [2.526186, 2.755789, 1.923811], [2.46435, 2.742118, 9.712112], [2.49651, 2.784546, 17.463896], [1.246961, 1.564132, 4.142628], [1.329835, 1.498017, 11.962632], [1.251702, 1.587233, 19.706871], [4.033816, 1.234886, 3.734526], [4.097474, 1.293116, 11.493204], [4.031333, 1.23904, 19.257794], [1.611613, 4.425765, 4.055703], [1.535765, 4.346988, 11.817178], [1.611128, 4.425154, 19.458806], [4.375883, 4.077696, 3.595241], [4.303405, 4.142087, 11.34775], [4.368136, 4.107475, 19.094142], [5.297614, 5.479546, 5.826797], [5.298111, 5.499553, 13.596971], [3.142064, 2.842563, 5.822268], [3.16889, 2.897986, 13.598269], [3.092237, 2.993285, 21.348083], [-0.023168, 0.117147, 0.049695], [5.62908, 0.004368, 7.770127], [5.649736, -0.158304, 15.527563], [2.81558, 2.817868, 7.770127], [2.796278, 2.645868, 15.529284], [5.587389, 0.183308, 3.917447], [5.63012, 0.006552, 11.655191], [5.635413, -0.142226, 19.345195], [2.832348, 3.002487, 3.849603], [2.81662, 2.820052, 11.655191], [2.779819, 2.664947, 19.433415], [2.74291, 5.857708, 1.912768], [2.83501, 5.595967, 9.712469], [2.835264, 5.375251, 17.430435], [5.665784, 2.907997, 1.882014], [5.617683, 2.78906, 9.713874], [5.599999, 2.689942, 17.46436], [2.783162, 0.175215, 5.825403], [2.79823, 0.044138, 13.597913], [0.020929, 2.912193, 5.839973], [0.015557, 2.851044, 13.596507], [-0.056053, 2.761858, 21.505304], [1.303527, 1.639335, 23.199499], [1.255379, 1.633746, 31.250986], [1.316142, 1.538357, 39.238139], [4.059355, 1.360983, 23.470672], [3.984378, 1.228001, 31.447886], [3.999689, 1.192729, 39.405342], [4.121493, 1.293275, 0.089567], [1.612411, 4.37458, 23.31712], [1.661167, 4.363435, 31.241662], [1.621661, 4.273043, 39.219175], [4.246877, 4.146517, 23.588996], [4.390166, 3.95769, 31.438562], [4.393831, 3.917136, 39.400592], [4.28329, 4.11552, 0.113804], [0.155859, 0.15588, 25.427901], [0.159687, -0.038379, 33.405947], [0.105311, 5.465435, 41.412713], [2.643327, 2.864381, 25.380432], [2.679075, 2.808623, 33.359585], [2.742005, 2.672578, 41.362885], [1.409181, 1.488207, 27.471161], [1.456677, 1.339824, 35.424321], [1.414669, 1.282535, 43.428814], [4.244625, 1.495415, 27.277589], [4.268422, 1.416947, 35.230366], [4.216569, 1.262374, 43.264889], [1.419783, 4.28775, 27.432483], [1.379964, 4.150654, 35.440721], [1.407268, 4.098735, 43.429591], [4.222901, 4.293335, 27.248276], [4.19171, 4.227777, 35.246766], [4.261285, 4.067509, 43.267882], [5.424392, -0.136628, 21.294923], [5.507696, 0.090453, 29.278728], [5.4887, -0.02102, 37.265141], [5.496516, -0.168477, 45.320532], [2.948291, 2.895408, 29.332551], [2.969312, 2.758978, 37.311502], [2.979212, 2.670903, 45.312291], [5.634493, -0.025507, 23.352954], [5.636272, -0.017782, 31.344774], [5.632149, -0.012447, 39.335748], [2.823599, 2.748192, 23.420184], [2.822772, 2.795718, 31.344774], [2.815106, 2.813596, 39.308993], [2.777483, 2.976428, 0.035509], [5.64429, -0.133855, 27.343568], [5.637694, -0.0297, 35.335544], [5.624463, 0.082538, 43.350382], [2.831734, 2.658967, 27.375824], [2.824194, 2.7838, 35.335544], [2.797328, 2.922603, 43.344554], [2.84924, -0.262776, 25.384493], [2.818305, -0.039037, 33.400435], [2.811438, 5.855198, 41.386905], [0.056633, 2.630491, 25.413164], [0.027879, 2.789352, 33.400291], [-0.054954, 2.961222, 41.404689], [2.824408, -0.172284, 21.490001], [2.833094, -0.209846, 29.290101], [2.830082, -0.020362, 37.270652], [2.791475, 0.23638, 45.315798], [5.64351, 2.644479, 29.290716], [5.620508, 2.778249, 37.270797], [5.557705, 2.986958, 45.296521]]}}, "run_times": ["r²SCAN relaxation of a strained layer in the DFT code, 4 runs (20 atoms): 49 to 153 s each on 16 vCPUs (AMD EPYC, Intel Xeon).", "r²SCAN bands and permittivity of a strained layer in the DFT code, 2 runs (20 atoms): 153 to 207 s each on 16 vCPUs (AMD EPYC, Intel Xeon).", "r²SCAN, HSE06, dielectric-dependent hybrid and spin–orbit levels of a strained layer in the DFT code, 2 runs (20 atoms): 228 to 261 s each on 16 vCPUs (AMD EPYC, Intel Xeon).", "r²SCAN relaxation of the superlattice (120 atoms): 550 s on 16 vCPUs (Intel Xeon)."]}